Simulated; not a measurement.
{"formula": "SrCuSbS3", "space_group": "Pbam", "property": "relaxed structure and formation energy", "method": {"name": "r²SCAN", "program": "dft", "known_error": "On compounds other than oxides and halides in our tests, it missed measured formation enthalpies by 0.06 eV per atom and volumes by 1.6% on average. Its competing phases and elements may have used any of our builds. Put on one zero, their energies agreed within 0.13 meV per atom in nine of ten, but about one magnetic run in fifty ended in another state."}, "notes": ["A learned potential took the relaxation's first steps, and DFT finished it. No distortion of lower symmetry was looked for, except any that an order of spins or orbitals brings, so the crystal may be unstable against one.", "The values with spin–orbit coupling rest on a further run, with no atom moved. All the others leave it out.", "The hull is built from a list of measured and predicted phases of these elements, in the same method. Most of those were relaxed by a learned potential and then loosely by DFT, which in a few left the potential's cell as it was.", "In our tests the cohesive energies of 22 transition metals missed by 0.4 eV per atom on average, and a compound carries its elements' errors in proportion.", "A label such as Sr1 counts that element's sites, in the structure's order.", "Our list of phases has no other structure of this formula, so none was compared.", "r²SCAN puts Cu's and Ag's filled d levels too high, so such a compound's gap is typically 0.6 to 1.1 eV too narrow, and can close."], "structure": {"cell": {"a": 11.354, "b": 12.172, "c": 8.177}, "sites": [["Sr", "4g", -0.0003, 0.1687, 0], ["Sr", "4h", 0.1697, 0.5137, 0.5], ["Cu", "8i", 0.2278, 0.3221, 0.2438], ["Sb", "4g", 0.1948, 0.5346, 0], ["Sb", "4h", 0.0088, 0.7845, 0.5], ["S", "4g", 0.243, 0.734, 0], ["S", "4h", 0.2217, 0.7547, 0.5], ["S", "8i", 0.0227, 0.3488, 0.2782], ["S", "8i", 0.163, 0.9897, 0.2164]], "relaxed_in": "r²SCAN", "before_relaxation": {"source": "a guess, made by putting other elements into another crystal's structure, and relaxing or resizing it with learned potentials", "space_group": "Pbam", "cell": {"a": 11.34, "b": 12.105, "c": 8.153}, "sites": [["Sr", "4g", 0.0063, 0.1675, 0], ["Sr", "4h", 0.1703, 0.5172, 0.5], ["Cu", "8i", 0.2307, 0.3268, 0.2418], ["Sb", "4g", 0.1925, 0.5359, 0], ["Sb", "4h", 0.0027, 0.7857, 0.5], ["S", "4g", 0.2357, 0.7367, 0], ["S", "4h", 0.2163, 0.7597, 0.5], ["S", "8i", 0.026, 0.3494, 0.2782], ["S", "8i", 0.1618, 0.995, 0.2155]]}}, "values": {"formation_energy_eV_per_atom": -1.049, "energy_above_hull_meV_per_atom": 3, "cohesive_energy_eV_per_atom": 3.9, "band_gap_eV": 1.27, "gap_is_direct": false, "least_direct_gap_eV": 1.28, "density_g_per_cm3": 4.34, "volume_Å3_per_atom": 23.54, "magnetic_order": "none", "formation_energy_with_spin_orbit_eV_per_atom": -1.046, "band_gap_with_spin_orbit_eV": 1.25, "least_direct_gap_with_spin_orbit_eV": 1.25, "dimensions_of_bonding": 3, "is_polar": false, "nearest_neighbours_Å": {"Cu–S": 2.29, "Sb–S": 2.45, "Sr–S": 2.99}, "neighbours": {"Sr1": "8 S at 3.00 to 3.36 Å", "Sr2": "8 S at 2.99 to 3.38 Å and 2 Cu at 3.20 Å", "Cu": "4 S at 2.29 to 2.40 Å [CuS₄ tetrahedron, angles 101 to 126°]", "Sb1": "3 S (2 at 2.46 and 1 at 2.49 Å) [SbS₃ trigonal pyramid]", "Sb2": "4 S (1 at 2.45, 2 at 2.46 and 1 at 3.29 Å) [SbS₃ trigonal pyramid; 2 more S at 3.83 Å]", "S1": "2 Cu at 2.29 Å, 1 Sb at 2.49 Å and 2 Sr at 3.00 and 3.03 Å", "S2": "2 Cu at 2.32 Å, 2 Sb at 2.45 and 3.29 Å and 2 Sr at 2.99 and 3.38 Å", "S3 and S4": "1 Cu at 2.37 to 2.40 Å, 1 Sb at 2.46 Å (Cu–S–Sb 85 to 98°) and 3 Sr at 3.01 to 3.36 Å"}, "shortest_distances_of_other_pairs_Å": {"Cu–Sb": 3.29, "Sr–Sb": 3.77, "Sr–Sr": 3.87, "Cu–Cu": 3.99}, "lowest_mixture_of_other_formulas": [{"formula": "Cu9Sb4S12", "space_group": "R3", "share_of_atoms": 0.463, "formation_energy_eV_per_atom": -0.347, "structure_is_by_analogy": true}, {"formula": "Sr2Sb2S5", "space_group": "P2_1/c", "share_of_atoms": 0.333, "formation_energy_eV_per_atom": -1.305, "structure_is_by_analogy": true}, {"formula": "SrS", "space_group": "Fm-3m", "share_of_atoms": 0.185, "formation_energy_eV_per_atom": -2.464, "structure_is_from": "the Materials Project"}, {"formula": "Sb", "share_of_atoms": 0.018}], "energy_above_that_mixture_meV_per_atom": 3}, "notes_on_the_results": {"notes": ["Through its 8 S, Sr1 shares faces with 1 Sr and 1 Sb, edges with 4 Cu and 1 Sb, and corners with 10 Sr, 2 Cu and 3 Sb. Through its 8 S, Sr2 shares faces with 1 Sr, 2 Cu and 2 Sb, and corners with 10 Sr, 4 Cu and 4 Sb. Through its 4 S, Cu shares a face with 1 Sr, edges with 2 Sr and 1 Sb, and corners with 3 Sr, 2 Cu (Cu–S–Cu 121 to 129°) and 3 Sb. Through its 3 S, Sb1 shares a face with 1 Sr, an edge with 1 Sr, and corners with 3 Sr and 4 Cu. Through its 4 S, Sb2 shares faces with 2 Sr, edges with 2 Cu, and corners with 4 Sr, 2 Cu and 2 Sb (Sb–S–Sb 180°).", "The formation energy is relative to fcc Sr (ferromagnetic in r²SCAN, unlike the real metal; the moments lower that metal by about 8 meV per Sr atom), fcc Cu, rhombohedral Sb and orthorhombic S₈.", "The relaxed crystal is itself among the listed phases, one built by analogy with a form of BaCuSbS₃.", "No moments survive from a start with parallel spins.", "The band gap is indirect, from Γ to the zone-boundary point k = (0, 0, 0.5). The least direct gap lies at a point near k = (0.11, 0, 0). Here k is in the reciprocal axes of the conventional cell."]}, "run_times": {"relaxation_and_ground_state": ["The learned potential PET-MAD, first guess at the structure, which DFT may not use (48 atoms): 14 s on 4 vCPUs (AMD EPYC).", "r²SCAN single point, 2 runs (48 atoms): 31 s (12 k-points, spin-polarised) and 34 s (54 k-points) on 16 vCPUs (Intel Xeon).", "r²SCAN single point (48 atoms, 8 k-points): 35 s on 4 vCPUs (Intel Xeon).", "r²SCAN relaxation (48 atoms, 12 k-points, 6 steps): 27 s on 16 vCPUs (Intel Xeon).", "r²SCAN single point with band energies, 3 runs (48 atoms, 12 k-points): from 17 s (bands at 8 k-points) to 77 s (bands at 46 k-points) on 16 vCPUs (Intel Xeon), summing to 1.9 min.", "r²SCAN+SOC single point with band energies (48 atoms, 8 k-points, bands at 13 k-points): 99 s on 16 vCPUs (Intel Xeon).", "Together these used 85 vCPU-minutes."]}}